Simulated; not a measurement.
{"conductor": "Al (fcc)", "boundary": "Σ65 (810)[001] symmetric tilt boundary", "disorientation_deg": 14.2, "series": ["The resistance of grain boundaries in Al (fcc): symmetric tilt about [001]", "The resistance of the Σ65 (810)[001] symmetric tilt boundary in cubic conductors"], "method": "Landauer transmission at zero bias between two semi-infinite perfect crystals, from plane-wave PAW DFT in our DFT code, in r²SCAN, PBEsol and LAK (the meta-GGA of Lebeda, Aschebrock and Kümmel), all on one structure. The junction's potential comes from a slab of 228 atoms, with about 15 Å or more of each crystal, k-points that span 38 Å or more, a Gaussian smearing of 0.1 eV and no search for lower electronic states. Each crystal's potential comes from a bulk run of its own. The plane waves fade out smoothly around 300 eV in r²SCAN, 300 eV in PBEsol and 570 eV in LAK. The conductance per area, G, is averaged over the electrons' energies at 300 K, with the atoms at rest, and is summed over 362 inequivalent k-points in r²SCAN, which the program refined. With G₁ and G₂ the perfect crystals' ballistic conductances, the specific resistance is 1/G − (1/G₁ + 1/G₂)/2, a formula that takes the arriving electrons' directions to be randomised. 1 fΩ m² is 10⁻¹⁵ Ω m². In r²SCAN, PBEsol and LAK we left out the program's second self-consistent run, at 300 K and on refined k-points.", "structure_found_by": "The clean boundary is flat, ordered and at 0 K. 9,779 trials on interatomic potentials, ranked by the learned potential PET-MAD, proposed its forms. r²SCAN relaxed the best in a periodic bicrystal, whose boundaries are about 15 Å apart, and this is the lowest that ended soundly, or the simplest that ties with it. It was then set between two perfect crystals at r²SCAN's lattice, which were held at the offset of that bicrystal's grains, and r²SCAN relaxed the 27 Å between them again, in a slab with about 7 Å or more of each.", "tests": "On 15 ordered grain boundaries in 11 conductors, 25 Å of each crystal in the slab changed the resistance by at most 0.5%. Relaxing a region about 10 Å thicker around each of those boundaries changed its resistance by at most 2%. As a second code, SIESTA with TBtrans repeated 200 of our smaller ordered boundaries in PBEsol, on the same structures and by the same formula. Of those, 95 had a guest, and 183 were drawn at random. It gave no result on 2 more. Our DFT code's whole resistance differed from SIESTA's by a median 1.3%, and by at most 20%.", "lab_check": "This method missed its lab check. As a share of what measured polycrystals show for each boundary crossed, which is itself uncertain by up to twofold, the median resistance of clean coincidence boundaries was about 90% in Al, 20% in Cu and 20% in Ni. Against less certain measurements it was about 50% in Au and 80% in Mo. Aluminium's coherent twin resisted 9 times as much as in its one measurement, in each of two programs. Earlier studies by this method missed too, as real boundaries in bulk metals resisted more than the calculated ones.", "results": {"r²SCAN": {"specific_resistance_fOhm_m2": 0.248, "conductance_per_fOhm_m2": 1.069, "perfect_crystal's_ballistic_conductance_per_fOhm_m2": 1.46, "percent_of_channels_reflected": 26.6, "program's_estimate_of_the_k_sum's_error_in_the_conductance_percent": 0.6}, "PBEsol": {"specific_resistance_fOhm_m2": 0.23, "conductance_per_fOhm_m2": 1.137, "perfect_crystal's_ballistic_conductance_per_fOhm_m2": 1.54, "percent_of_channels_reflected": 26.1, "program's_estimate_of_the_k_sum's_error_in_the_conductance_percent": 0.6}, "LAK": {"specific_resistance_fOhm_m2": 0.251, "conductance_per_fOhm_m2": 1.051, "perfect_crystal's_ballistic_conductance_per_fOhm_m2": 1.43, "percent_of_channels_reflected": 26.4, "program's_estimate_of_the_k_sum's_error_in_the_conductance_percent": 0.6}}, "range_across_methods_as_percent_of_their_mean": 9.0, "resistivity_that_one_such_boundary_across_a_line_every_10_nm_would_add_uOhm_cm": {"r²SCAN": 2.48, "PBEsol": 2.3, "LAK": 2.51}, "copper_calculated_likewise": {"boundary": "Σ65 (810)[001] symmetric tilt boundary", "specific_resistance_fOhm_m2": {"r²SCAN": 0.0782, "PBEsol": 0.0771, "LAK": 0.081}, "this_boundary's_over_that": {"r²SCAN": 3.2, "PBEsol": 3.0, "LAK": 3.1}}, "the_boundary": {"about": "In r²SCAN, for the clean boundary in the periodic bicrystal. A bond joins atoms within 3.41 Å. An atom is disturbed if its neighbours lie, as a root mean square, over a tenth of the shortest bond from their places in either grain.", "lattice_constants_A": [3.995, 3.995, 3.995], "energy_J_m2": 0.589, "excess_volume_A3_per_A2": 0.3, "repeat's_area_A2": 64.3, "the_boundary's_plane_is": "no mirror or glide plane", "disturbed_atoms_per_nm2": 23.3, "net_bonds_missing_per_nm2": 10.9, "shortest_distances_A": {"bicrystal": {"Al–Al": 2.49}, "bulk": {"Al–Al": 2.82}}}, "its_electrons": {"method": "r²SCAN", "percent_reflected_at_0.15_eV_below_the_Fermi_level_at_it_and_0.15_eV_above": [25, 27, 27]}, "structure": {"repeat_in_the_plane_A": [[3.9947, 0.0, 0.0], [-1.9973, 16.103, 0.0]], "lower_crystal": {"fills_the_heights_below_A": 1.356, "vectors_A": [[-3.9947, 0.0, 0.0], [-1.9973, -16.103, 0.0], [-1.9973, -1.9819, 0.2477]], "atoms_A": [["Al", -0.999, 15.125, 7.425]]}, "atoms_between_A": [["Al", 0.999, 14.374, 1.487], ["Al", -0.999, 12.387, 1.734], ["Al", 0.999, 10.408, 1.982], ["Al", -0.999, 8.433, 2.223], ["Al", 0.999, 6.457, 2.468], ["Al", 2.996, 4.476, 2.714], ["Al", 0.999, 2.488, 2.954], ["Al", 2.996, 0.497, 3.199], ["Al", -0.999, 14.612, 3.456], ["Al", 0.999, 12.624, 3.715], ["Al", -0.999, 10.651, 3.969], ["Al", 0.999, 8.683, 4.213], ["Al", 2.996, 6.716, 4.451], ["Al", 0.999, 4.735, 4.687], ["Al", 2.996, 2.741, 4.922], ["Al", 0.999, 0.742, 5.163], ["Al", 0.999, 14.848, 5.429], ["Al", -0.999, 12.861, 5.697], ["Al", 0.999, 10.888, 5.969], ["Al", -0.999, 8.931, 6.217], ["Al", 0.999, 6.973, 6.445], ["Al", 2.996, 4.997, 6.661], ["Al", 0.999, 2.997, 6.88], ["Al", 2.996, 0.987, 7.113], ["Al", -0.999, 15.084, 7.39], ["Al", 0.999, 13.084, 7.682], ["Al", -0.999, 11.115, 7.977], ["Al", 0.999, 9.174, 8.246], ["Al", 2.996, 7.235, 8.459], ["Al", 0.999, 5.261, 8.642], ["Al", 2.996, 3.254, 8.832], ["Al", 0.999, 1.238, 9.05], ["Al", 0.999, 15.32, 9.332], ["Al", -0.999, 13.313, 9.65], ["Al", 0.999, 11.335, 10.033], ["Al", -0.999, 9.419, 10.319], ["Al", 0.999, 7.502, 10.508], ["Al", 2.996, 5.525, 10.622], ["Al", 0.999, 3.503, 10.769], ["Al", 2.996, 1.473, 10.972], ["Al", -0.999, 15.584, 11.25], ["Al", 0.999, 13.54, 11.596], ["Al", -0.999, 11.548, 12.134], ["Al", 0.999, 9.692, 12.491], ["Al", 2.996, 7.729, 12.576], ["Al", 0.999, 5.738, 12.626], ["Al", 2.996, 3.753, 12.677], ["Al", 0.999, 1.691, 12.857], ["Al", 0.999, 15.78, 13.227], ["Al", -0.999, 13.861, 13.388], ["Al", 0.999, 11.969, 14.61], ["Al", 2.996, 1.916, 14.633], ["Al", 0.999, 3.848, 14.634], ["Al", 2.996, 5.821, 14.635], ["Al", 0.999, 7.836, 14.635], ["Al", -0.999, 9.908, 14.638], ["Al", -0.999, 13.837, 15.88], ["Al", 0.999, 15.764, 16.025], ["Al", 0.999, 1.68, 16.406], ["Al", 2.996, 3.745, 16.591], ["Al", 0.999, 5.73, 16.644], ["Al", 2.996, 7.72, 16.696], ["Al", 0.999, 9.683, 16.78], ["Al", -0.999, 11.534, 17.143], ["Al", 0.999, 13.529, 17.673], ["Al", -0.999, 15.57, 18.01], ["Al", 2.996, 1.458, 18.29], ["Al", 0.999, 3.488, 18.497], ["Al", 2.996, 5.511, 18.647], ["Al", 0.999, 7.488, 18.763], ["Al", -0.999, 9.404, 18.955], ["Al", 0.999, 11.321, 19.237], ["Al", -0.999, 13.299, 19.619], ["Al", 0.999, 15.305, 19.933], ["Al", 0.999, 1.22, 20.214], ["Al", 2.996, 3.236, 20.434], ["Al", 0.999, 5.243, 20.627], ["Al", 2.996, 7.218, 20.811], ["Al", 0.999, 9.157, 21.025], ["Al", -0.999, 11.098, 21.293], ["Al", 0.999, 13.067, 21.586], ["Al", -0.999, 15.066, 21.876], ["Al", 2.996, 0.968, 22.152], ["Al", 0.999, 2.977, 22.386], ["Al", 2.996, 4.976, 22.607], ["Al", 0.999, 6.953, 22.824], ["Al", -0.999, 8.912, 23.053], ["Al", 0.999, 10.869, 23.3], ["Al", -0.999, 12.841, 23.572], ["Al", 0.999, 14.828, 23.838], ["Al", 0.999, 0.721, 24.104], ["Al", 2.996, 2.719, 24.345], ["Al", 0.999, 4.713, 24.58], ["Al", 2.996, 6.693, 24.817], ["Al", 0.999, 8.661, 25.055], ["Al", -0.999, 10.628, 25.299], ["Al", 0.999, 12.602, 25.553], ["Al", -0.999, 14.589, 25.811], ["Al", 2.996, 0.474, 26.068], ["Al", 0.999, 2.463, 26.314], ["Al", 2.996, 4.451, 26.554], ["Al", 0.999, 6.432, 26.8], ["Al", -0.999, 8.408, 27.045], ["Al", 0.999, 10.383, 27.286], ["Al", -0.999, 12.362, 27.534], ["Al", 0.999, 14.348, 27.781]], "upper_crystal": {"fills_the_heights_above_A": 27.912, "vectors_A": [[3.9947, 0.0, 0.0], [1.9973, 16.103, 0.0], [1.9973, 1.9819, 0.2477]], "atoms_A": [["Al", 2.996, 0.978, 22.09]]}}, "run_times": ["r²SCAN relaxation between two leads, in our DFT code (162 atoms): 13 s on one H100.", "r²SCAN transmission in our DFT code (228 atoms): 97 s on one H100.", "PBEsol transmission in our DFT code (228 atoms): 104 s on one H100.", "LAK transmission in our DFT code (228 atoms): 179 s on one H100."]}